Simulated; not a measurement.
{"formula": "MnNiPdAl", "space_group": "F-43m", "property": "magnetic ground state among collinear orders", "method": {"name": "r²SCAN", "program": "dft", "known_error": "On metals of V to Ni other than oxides and halides in our tests, it told rightly whether a magnet has a net moment or is an antiferromagnet in 82 of 96, made strong magnets' net moments 14% too large on average, and gave moments to 13 of 22 that have no magnetic order. Its competing phases and elements may have used any of our builds. Put on one zero, their energies agreed within 0.13 meV per atom in nine of ten, but about one magnetic run in fifty ended in another state."}, "notes": ["The moments are spins alone, and a site's is that within a sphere whose radius is about 0.4 of its atom's shortest bond.", "Moments that are too large can reverse the polarisation's sign, as they do in iron.", "In our tests r²SCAN made most magnetic metals' net moments too large, a few by over half. A weak moment can be several times too large, and even a large one may not be real."], "caution": "Some of these results are doubtful; see the notes after them.", "values": {"magnetic_order": "ferromagnetic", "kind_of_order_is_decided_in_this_method": true, "net_moment_μB_per_formula_unit": 4.56, "magnetisation_T": 1.0, "site_moments_μB": {"Mn": 3.87, "Ni": 0.51, "Pd": 0.21, "Al": -0.04}, "spin_polarisation_at_fermi_level_percent": -38, "list_of_orders": [{"order": "parallel spins", "energy_meV_per_magnetic_atom": 0}, {"order": "spins opposed in 1/4 of the Mn–Mn pairs at 4.23 Å and half at 5.98 Å", "energy_meV_per_magnetic_atom": 25}, {"order": "spins opposed in 2/3 of the Mn–Mn pairs at 4.23 Å and 1/3 at 5.98 Å", "energy_meV_per_magnetic_atom": 32}, {"order": "spins opposed in half of the Mn–Mn pairs at 4.23 Å and all at 5.98 Å", "energy_meV_per_magnetic_atom": 33}]}, "structure": {"cell": {"a": 5.977}, "sites": [["Mn", "4a", 0, 0, 0], ["Ni", "4c", 0.25, 0.25, 0.25], ["Pd", "4d", 0.75, 0.75, 0.75], ["Al", "4b", 0.5, 0.5, 0.5]], "relaxed_in": "r²SCAN", "starting_structure": "a calculated one from the Open Quantum Materials Database"}, "ground_state": {"method": "r²SCAN", "program": "dft", "energy_above_hull_meV_per_atom": 62}, "notes_on_the_results": {"notes": ["By their coarse meshes of k-points, the list's energies can be several meV off.", "The polarisation is averaged over about 0.1 eV, and is negative since it favours the minority spin.", "In a separate calculation of its elastic constants at 0 K, a strain lowered the structure's energy, so it came out mechanically unstable. These values are for it undistorted.", "This is the lowest state found from six collinear starts. The list's distances and energies, per Mn or Ni atom, are from rougher runs with fewer k-points, on the structure relaxed from parallel spins. With the two compared states relaxed and with the full k-points, the best other state of short period (spins opposed in half of the pairs at 4.23 Å and all at 5.98 Å) lies 32 meV per Mn or Ni atom higher. An order that turns over less often, as with two layers up and two down, or unevenly, as with one spin in four, lies closer to parallel spins, at +25 meV per Mn or Ni atom in the rougher runs, but isn't counted as the best other state. The list leaves out further states, from +48 up."]}}